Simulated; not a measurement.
{"formula": "Hf2TiAgC", "space_group": "P4/mmm", "property": "optical response and colour of a metal", "method": {"name": "r²SCAN", "program": "dft", "known_error": "In our tests on 21 metals, its reflectance near 633 nm missed the measured one by 4 percentage points in the median, but by 19 to 28 in copper, TiN and AuAl₂, and in an earlier test by 38 in VN."}, "notes": ["The spectrum is that of independent particles, without local fields or spin–orbit coupling. The free electrons' damping isn't calculated, but taken as 0.1 eV. The transitions between bands are smeared by 0.1 eV, and their lifetimes, which would smooth peaks and dips, are left out.", "A reflectance is a flat surface's at normal incidence, and the colour is that of its mirror reflection in daylight. They and ε are means over polarisations. The film is free-standing and has that mean ε, and the sunlight is AM1.5G. The sphere is far smaller than the wavelength, and a value for a range is a mean over photon energy. The dip is the lowest clear local minimum from 390 to 750 nm, and its place is only rough.", "r²SCAN puts the filled d bands of Ag too high, so any transitions from them begin too low, in a true metal by some tenths of an eV.", "The lowest plasmon is taken as the first energy at which ε₁ rises through zero with an ε₂ under 2, or under 5 if that zero is sharp. The strongest peak of energy loss can lie far higher. Over 8 eV ε₁ often grazes zero, so the plasmon can be many eV wide, and another zero could have counted. Its energy hasn't been tested against measurement."], "structure": {"cell": {"a": 4.46, "c": 4.213}, "sites": [["Hf", "2e", 0, 0.5, 0.5], ["Ti", "1a", 0, 0, 0], ["Ag", "1c", 0.5, 0.5, 0], ["C", "1b", 0, 0, 0.5]], "relaxed_in": "r²SCAN", "starting_structure": "a calculated one from the Alexandria database"}, "values": {"unscreened_plasma_energy_of_free_electrons_eV": 3.09, "polarisation_of_plasmon_and_onset": "none, as they are those of the mean ε", "lowest_plasmon_eV": 15.54, "interband_onset_eV": null, "reflectance_percent": {"450 nm": 49, "550 nm": 46, "633 nm": 46, "650 nm": 46}, "permittivity_at_633_nm": {"ε1": 8.3, "ε2": 17}, "dip_in_reflectance": {"wavelength_nm": 560, "reflectance_percent": 45}, "interband_ε2": {"0.5 eV": 7.9, "0.75 eV": 13, "1 eV": 20, "1.25 eV": 20, "1.5 eV": 19, "2 eV": 17, "3 eV": 14, "5 eV": 8.6}, "colour_CIELAB": {"L*": 74, "a*": -2, "b*": -2, "C*": 3}, "sunlight_absorbed_by_an_opaque_piece_percent": 52, "daylight_through_a_10_nm_film_percent": 25, "width_of_hyperbolic_range_eV": 0.0, "absorption_of_a_small_sphere_in_water_um2_per_um3": {"400 to 700 nm": 13, "700 to 1350 nm": 4.9}, "mean_interband_ε2_from_800_to_2500_nm": 17}, "ground_state": {"method": "r²SCAN", "program": "dft", "energy_above_hull_meV_per_atom": 94, "magnetic_order": "none"}, "notes_on_the_results": {"notes": ["The mean ε₁ first rises through zero at 0.55 eV, but with an ε₂ of 15 that is too damped to count as a plasmon. The lowest zero that is sharp, or has little loss, is the plasmon at 15.54 eV.", "Up to 8 eV, the mean ε₂ of the transitions between bands has local peaks of 22 at 1.1 eV, 21 at 2.4 eV, 11 at 5.2 eV and 8.1 at 7.3 eV. It is already over 1 at 0.3 eV, the lowest energy that is looked at, so no onset is given. A clear window, in which it stays under 1 just above the plasmon, is looked for only where the plasmon lies under 5 eV.", "At 633 nm, depending on the polarisation, it reflects 48% across c and 41% along c, a contrast of 7 points.", "Between 0.5 and 5 eV, a small sphere of it in water absorbs with its most prominent peak at 3.88 eV, where its cross-section for each volume is 46 μm² per μm³ and ε is −0.23 + 7.2i. The sphere's plasmon needs ε₁ near −3.5 and a small ε₂.", "From 6.11 eV to 7.16 eV, ε₁ is negative for one polarisation and positive for another, and that is the widest of several such stretches. But to count as hyperbolic it has to be larger in size than ε₂ in both, and no such range is 0.05 eV wide. Within that stretch it comes nearest at 6.25 eV, where ε is 0.95 + 6.6i across c and −0.79 + 5.3i along c."]}, "run_times": {"this_property": ["r²SCAN single point with independent-particle optics (5 atoms, 686 k-points, 86 bands, k·p interpolation between the k-points): 53 s on 4 vCPUs (Intel Xeon)."]}}